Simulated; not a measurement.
{"step": "Ge• + HF → Ge–F + H", "site": "a dangling bond on Ge, backed by two Ge and one O", "place": "0.6 Å into the Ge from interface 1, Ge(001) under SiO₂", "stack": "SiO₂ on Ge(001)", "series": ["a molecule that passivates one dangling bond and frees an H atom (at H98, a dangling bond on Ge, backed by two Ge and one O) in a stack of SiO₂ on Ge(001), by the molecule", "the step X• + HF → X–F + H (X is the site's own atom), at the dangling bonds in a stack of SiO₂ on Ge(001)"], "model": "The clean cell has 201 atoms and is 11.4 × 11.4 Å in the plane. It repeats 17 Å of Ge and 12 Å of amorphous SiO₂, with no vacuum. In the plane the Ge has r²SCAN's lattice constant (a = 5.677 Å). The film is one small, fully bonded network of about 2.2 g/cm³, which stands in for the glass. The channel's atoms with one, two and three bonds to O number 2, 5 and 0 at interface 1, and 2, 6 and 0 at interface 2. The cell is one of 48 networks that were annealed by switching bonds under a model of springs, with four H atoms on chosen sorts of site. The learned potential PET-MAD relaxed the lowest, and r²SCAN chose among eight for a low energy, a clean gap, a small field in the channel and a usual density. The cell was aged until 47 anneals and pushes with PET-MAD proposed nothing that r²SCAN put 0.01 eV lower. r²SCAN then relaxed its atoms and its period. A real interface has many local structures, and this is only one.", "method": "Plane-wave PAW DFT in our DFT code, with waves that fade out about a cutoff of 510 eV and end at 561, the one k-point (¼, ¼, ¼) and 0.01 eV of Gaussian smearing. A model of springs sketched routes for this step, with its possible partners and the sides from which they meet. A learned potential followed those, and proposed 2 routes. The meta-GGA r²SCAN took a single point at each one's top, and relaxed the ends of each, with all atoms free in a fixed lattice. It ran a climbing-image nudged elastic band of five inner images on 2 of them, and the one with about the lowest top is given, with a preference for the named bonds and for low ends. The values in the screened hybrid HSE06, the double range-separated hybrid HISS, the long-range corrected hybrid LC-ωPBE, r²SCAN+rVV10 and the GGA RPBE are single points on r²SCAN's structures. The periodic images of each stage's fitted dipole are removed by this study's own model of layered dielectrics. Every functional's start, top and end were solved with a search for lower electronic states. This is one step at one site of one model, and another mechanism can be lower. The energies have no vibrations, tunnelling or temperature.", "known_errors": "Against 10 measured activation energies of H₂'s reaction with dangling bonds and of the H's loss, with zero-point terms, HSE06 was 0.35 eV off on average (16% of their size). That missed our marks, but beat predicting no change between like cases. The others' mean misses were: HISS 0.36 eV (17%), r²SCAN 0.39 eV (18%). At the Si and Ge of a channel, its barriers counted from H₂ in the gas were on average 0.33 eV too low (21%), and its energies to free an H atom 0.48 eV too high (18%). Some of the measured barriers count from H₂ dissolved in the oxide, which could move that first error by 0.1 eV (6%) either way. Those are all in Si, SiGe, SiC or SiO₂, and no other material's, passivant's or step's energy was checked. In 162 cases drawn at random, a wider search from another seed found a top over 0.1 eV lower in r²SCAN for 11, by up to 1.05 eV (65% of its barrier). In 124 cases, VASP's r²SCAN barrier on the same structures differed by 0.01 eV on average (0.9%). A site alone was relaxed once from the clean stack's structure, with no search for lower forms. ", "notes": ["In r²SCAN the H that is given off ends bonded to Ge81, and not as a free atom.", "The hybrids' values are single points on r²SCAN's path.", "In r²SCAN another route's start, with the reactants placed otherwise, lies 0.64 eV under this one's, so the barrier from there is that much higher.", "In HSE06, HISS, LC-ωPBE, r²SCAN, r²SCAN+rVV10 and RPBE the start has an electron in the stack's own bands, or on atoms further from the site. Its energy then may depend on this thin cell, so no barrier or reaction energy uses it.", "In HSE06, HISS, LC-ωPBE, r²SCAN, r²SCAN+rVV10 and RPBE the top has an electron in the stack's own bands, or on atoms further from the site. Its energy then may depend on this thin cell, so no barrier or reaction energy uses it."], "conventions": "The reaction energy is the end's less the start's. Each is this route's own local minimum, with the reactants or the products side by side, and their lowest form can lie well under it. Atoms keep their numbers in the clean stack, but for added ones and the site's own H, which follow those, and z runs across the layers. Each near atom is given in one periodic image, so a bond may cross the cell's edge. An IAO charge is an atom's charge in our DFT code's intrinsic atomic orbitals.", "bonds_in_r²SCAN": {"broken": ["Ge76–Ge81", "F202–H203"], "formed": ["Ge81–H203", "Ge94–F202"]}, "eV over the neutral dangling bond alone and HF in the gas": {"end": {"HSE06": 0.52, "HISS": 0.44, "LC-ωPBE": 0.25, "r²SCAN": 0.2, "r²SCAN+rVV10": 0.05, "RPBE": 0.93}}, "eV over the neutral passivated site alone and a free H atom": {"end": {"HSE06": -0.55, "HISS": -0.48, "LC-ωPBE": -0.46, "r²SCAN": -0.76, "r²SCAN+rVV10": -0.82, "RPBE": -0.55}}, "reaction_energy_between_the_separated_parts_eV": {"HSE06": 1.07, "HISS": 0.93, "LC-ωPBE": 0.71, "r²SCAN": 0.96, "r²SCAN+rVV10": 0.87, "RPBE": 1.48}, "paths": {"r²SCAN": {"distance_along_it_angstrom": [0.0, 0.35, 0.95, 1.42, 1.9, 2.39, 2.95], "uncorrected_energy_eV": [0.0, 0.01, 0.14, -0.24, -0.42, -0.53, -0.57], "lengths_angstrom": {"Ge76–Ge81": [2.47, 2.46, 2.51, 2.54, 2.6, 2.74, 3.03], "Ge81–H203": [2.31, 2.28, 1.86, 1.56, 1.57, 1.57, 1.56], "Ge94–F202": [2.19, 2.17, 1.93, 1.77, 1.76, 1.76, 1.76], "F202–H203": [0.96, 0.96, 1.15, 1.72, 2.05, 2.28, 2.42]}}}, "hydrogen's_vibrations_in_r²SCAN": {"moving_atoms_with_all_others_held": ["H203"], "harmonic_modes_per_cm": {"start": [333, 502, 3149], "top": ["628i", 651, 758], "end": [580, 714, 1880]}, "zero_point_energy_to_add_eV": {"barrier": {"H": -0.16, "D": -0.113}, "reverse_barrier": {"H": -0.109, "D": -0.077}, "reaction_energy": {"H": -0.05, "D": -0.036}}}, "electrons_in_HSE06": {"gap of Ge, eV": 0.67, "start": {"iao_charges": {"F202": -0.41, "H203": 0.44, "Ge94": 0.8}, "hirshfeld_spins": {"Ge94": 0.07, "Ge86": 0.04, "Ge65": 0.04, "Ge73": 0.04}}, "top": {"iao_charges": {"F202": -0.42, "H203": 0.29, "Ge94": 0.89}, "hirshfeld_spins": {"Ge91": 0.11, "Ge81": 0.07, "Ge73": 0.07, "Ge92": 0.06}}, "end": {"iao_charges": {"F202": -0.54, "H203": -0.04, "Ge94": 0.98}, "hirshfeld_spins": {"Ge76": 0.36, "H203": 0.07}, "localised orbitals over the valence edge of Ge": [{"eV": 0.38, "spin": "down", "filling": 0.0, "largest_shares": {"Ge76": 0.29, "H203": 0.06, "Ge67": 0.05, "Ge81": 0.04}}]}}, "ends_in_r²SCAN": {"start": [{"atom": "F202", "bonds_angstrom": {"H203": 0.958}}, {"atom": "H203", "bonds_angstrom": {"F202": 0.958}}, {"atom": "Ge94", "bonds_angstrom": {"O173": 1.786, "Ge86": 2.435, "Ge85": 2.455}, "bond_angles_degrees": [113.2, 120.7, 124.4]}], "end": [{"atom": "F202", "bonds_angstrom": {"Ge94": 1.764}}, {"atom": "H203", "bonds_angstrom": {"Ge81": 1.564}}, {"atom": "Ge94", "bonds_angstrom": {"F202": 1.764, "O173": 1.771, "Ge85": 2.428, "Ge86": 2.446}, "bond_angles_degrees": [92.2, 97.7, 105.5, 112.0, 119.1, 122.6]}]}, "near_atoms_in_r²SCAN_angstrom": {"start": {"H203": [-0.31, -0.07, 0.09], "F202": [-1.15, -0.04, 0.56], "Ge81": [1.69, 0.19, -1.03], "Ge91": [0.75, 2.22, 0.13], "Ge94": [-2.72, -1.54, 0.27], "O172": [-0.11, 2.17, 1.69], "Ge73": [0.27, -1.35, -2.4], "O157": [1.5, 0.45, 2.65], "Ge86": [-1.13, -2.89, -0.98], "Ge88": [-1.07, 2.95, -1.31], "Si129": [0.46, 1.6, 3.09], "Ge90": [3.37, -1.05, 0.21], "O173": [-2.72, -1.36, 2.05], "O176": [2.75, -1.69, 1.76], "Ge80": [-2.54, 1.44, -2.54], "Si126": [2.52, -0.73, 3.04], "Ge85": [-3.99, 0.02, -1.14], "O167": [-0.7, 0.95, 4.0], "Ge76": [3.14, 1.5, -2.53], "Ge89": [0.03, -4.56, 0.42], "O137": [0.3, -4.05, 2.1], "Si115": [-4.06, -2.1, 2.6], "O147": [-4.4, -2.95, 1.22], "Ge78": [-2.61, -4.21, -2.46], "O189": [-5.21, -1.05, 2.94], "Ge93": [-5.49, -4.17, 0.4]}, "top, those over 0.1 Å from the start": {"H203": [0.0, 0.0, 0.0], "F202": [-1.05, 0.02, 0.47], "Ge81": [1.61, 0.16, -0.92], "Ge91": [0.79, 2.33, 0.17], "Ge94": [-2.46, -1.26, 0.24]}, "end, those over 0.1 Å from the start": {"H203": [0.65, -0.95, 0.5], "F202": [-1.39, 0.33, 0.29], "Ge81": [1.37, -0.1, -0.59], "Ge94": [-2.44, -1.09, 0.22], "O157": [1.66, 0.5, 2.62], "Ge86": [-1.16, -2.78, -1.01], "Si129": [0.56, 1.59, 3.08], "O173": [-2.68, -1.29, 1.96], "O176": [2.93, -1.7, 1.8], "O167": [-0.55, 0.89, 4.0], "Ge89": [0.0, -4.46, 0.39], "Si115": [-3.98, -2.09, 2.51]}}, "other_routes_in_r²SCAN": ["Its top lies 0.10 eV over the given one's."], "run_times": ["r²SCAN relaxation in our DFT code (201 atoms): 65 s on 16 vCPUs (AMD EPYC).", "r²SCAN single point with a search for lower states in our DFT code, 2 runs (200 to 201 atoms): 143 to 337 s each on 16 vCPUs (AMD EPYC, Intel Xeon).", "sketches of the reaction's routes from a model of springs: 4 s on 2 vCPUs (AMD EPYC).", "searches for saddles and their ends with a learned potential, and not DFT (202 atoms): 76 s on one shared H100.", "r²SCAN single point in our DFT code, 2 runs (202 atoms): 83 to 162 s each on 16 vCPUs (AMD EPYC, Intel Xeon).", "r²SCAN relaxation of a reaction's end in our DFT code, 5 runs (200 to 202 atoms): 185 to 944 s each on 16 vCPUs (AMD EPYC, Intel Xeon).", "r²SCAN elastic band in our DFT code, 2 runs (202 atoms): 111 to 152 s each on one H100.", "r²SCAN single point with a search for lower states in our DFT code, 4 runs (201 to 202 atoms): 15 to 22 s each on one H100.", "r²SCAN relaxation of a reaction's end in our DFT code (201 atoms): 13 s on one H100.", "HSE06 single point with a search for lower states in our DFT code, 3 runs (200 to 202 atoms): 45 to 62 s each on one H100.", "HSE06 single point with a search for lower states in our DFT code, 3 runs (201 to 202 atoms): 1,167 to 2,821 s each on 32 vCPUs (AMD EPYC 9755, Intel Xeon).", "HISS single point with a search for lower states in our DFT code, 4 runs (201 to 202 atoms): 1,081 to 2,103 s each on 32 vCPUs (AMD EPYC, Intel Xeon).", "HISS single point with a search for lower states in our DFT code, 2 runs (200 to 201 atoms): 55 to 56 s each on one H100.", "RPBE single point with a search for lower states in our DFT code, 4 runs (201 to 202 atoms): 11 to 21 s each on one H100.", "RPBE single point with a search for lower states in our DFT code, 2 runs (200 to 201 atoms): 206 to 208 s each on 16 vCPUs (AMD EPYC, Intel Xeon).", "r²SCAN+rVV10 single point with a search for lower states in our DFT code, 4 runs (201 to 202 atoms): 12 to 23 s each on one H100.", "r²SCAN+rVV10 single point with a search for lower states in our DFT code, 2 runs (200 to 201 atoms): 299 to 359 s each on 16 vCPUs (AMD EPYC 9755, Intel Xeon).", "LC-ωPBE single point with a search for lower states in our DFT code, 5 runs (200 to 202 atoms): 1,930 to 5,050 s each on 32 vCPUs (AMD EPYC, Intel Xeon).", "LC-ωPBE single point with a search for lower states in our DFT code (201 atoms): 77 s on one H100.", "r²SCAN displacements of hydrogen in our DFT code, 3 runs (202 atoms): 1,459 to 2,044 s each on 16 vCPUs (Intel Xeon)."]}